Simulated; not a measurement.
{"formula": "VMo15", "space_group": "Cmmm", "property": "optical response and colour of a metal", "method": {"name": "r²SCAN", "program": "dft", "known_error": "In our tests on 21 metals, its reflectance near 633 nm missed the measured one by 4 percentage points in the median, but by 19 to 28 in copper, TiN and AuAl₂, and in an earlier test by 38 in VN."}, "notes": ["The spectrum is that of independent particles, without local fields or spin–orbit coupling. The free electrons' damping isn't calculated, but taken as 0.1 eV. The transitions between bands are smeared by 0.1 eV, and their lifetimes, which would smooth peaks and dips, are left out.", "A reflectance is a flat surface's at normal incidence, and the colour is that of its mirror reflection in daylight. They and ε are means over polarisations. The film is free-standing and has that mean ε, and the sunlight is AM1.5G. The sphere is far smaller than the wavelength, and a value for a range is a mean over photon energy.", "The lowest plasmon is taken as the first energy at which ε₁ rises through zero with an ε₂ under 2, or under 5 if that zero is sharp. The strongest peak of energy loss can lie far higher. Over 8 eV ε₁ often grazes zero, so the plasmon can be many eV wide, and another zero could have counted. Its energy hasn't been tested against measurement."], "values": {"unscreened_plasma_energy_of_free_electrons_eV": 7.97, "least_unscreened_plasma_energy_over_polarisations_eV": 7.8, "polarisation_of_plasmon_and_onset": "none, as they are those of the mean ε", "lowest_plasmon_eV": 11.17, "interband_onset_eV": null, "reflectance_percent": {"450 nm": 59, "550 nm": 58, "633 nm": 61, "650 nm": 61}, "permittivity_at_633_nm": {"ε1": 0.18, "ε2": 31}, "interband_ε2": {"0.5 eV": 18, "0.75 eV": 20, "1 eV": 23, "1.25 eV": 25, "1.5 eV": 29, "2 eV": 30, "3 eV": 25, "5 eV": 19}, "colour_CIELAB": {"L*": 81, "a*": 1, "b*": 0, "C*": 1}, "sunlight_absorbed_by_an_opaque_piece_percent": 34, "daylight_through_a_10_nm_film_percent": 14, "width_of_hyperbolic_range_eV": 0.0, "absorption_of_a_small_sphere_in_water_um2_per_um3": {"400 to 700 nm": 9.1, "700 to 1350 nm": 4.2}, "mean_interband_ε2_from_800_to_2500_nm": 23}, "structure": {"cell": {"a": 6.281, "b": 8.883, "c": 8.881}, "sites": [["V", "2a", 0, 0, 0], ["Mo", "2b", 0.5, 0, 0], ["Mo", "2c", 0.5, 0, 0.5], ["Mo", "2d", 0, 0, 0.5], ["Mo", "4e", 0.25, 0.25, 0], ["Mo", "4f", 0.25, 0.25, 0.5], ["Mo", "8n", 0, 0.249, 0.2485], ["Mo", "8o", 0.2488, 0, 0.2483]], "relaxed_in": "r²SCAN", "starting_structure": "a guess, made by putting other elements into another crystal's structure, and relaxing or resizing it with learned potentials"}, "ground_state": {"method": "r²SCAN", "program": "dft", "energy_above_hull_meV_per_atom": 0, "magnetic_order": "none"}, "notes_on_the_results": {"notes": ["The free electrons' plasma energy is 7.97 eV (8.1 along a, 8.0 along b and 7.8 along c). The mean ε₁ first rises through zero at 1.52 eV, but with an ε₂ of 31 that is too damped to count as a plasmon. The lowest zero that is sharp, or has little loss, is the plasmon at 11.17 eV.", "Up to 8 eV, the mean ε₂ of the transitions between bands has local peaks of 32 at 1.8 eV, 29 at 4.5 eV and 5.4 at 7.8 eV. It is already over 1 at 0.3 eV, the lowest energy that is looked at, so no onset is given. A clear window, in which it stays under 1 just above the plasmon, is looked for only where the plasmon lies under 5 eV.", "The absorption of a small sphere of it in water has no strong, clear peak between 0.5 and 5 eV, but rises to 20 μm² per μm³ by 5 eV. The sphere's plasmon needs ε₁ near −3.5 and a small ε₂.", "From 3.17 eV to 3.24 eV, ε₁ is negative for one polarisation and positive for another. But to count as hyperbolic it has to be larger in size than ε₂ in both, and no such range is 0.05 eV wide. Within that stretch it comes nearest at 3.21 eV, where ε is −0.19 + 23i along a, 0.23 + 24i along b and −0.06 + 23i along c."]}, "run_times": {"this_property": ["r²SCAN single point with independent-particle optics (16 atoms, 256 k-points, 273 bands, k·p interpolation between the k-points): 10 min on 4 vCPUs (AMD EPYC)."]}}